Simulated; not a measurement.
{"formula": "Rb2MnH6", "space_group": "Fm-3m", "property": "band gap", "method": {"name": "HSE06, without phonons or spin–orbit coupling", "program": "dft", "known_error": "In our tests on 44 magnetic insulators of 3d metals, HSE06 missed the measured gap, mostly an edge of absorption, by 0.7 eV on average, and was usually too wide."}, "notes": ["Whether the gap is direct is judged in the zone of the magnetic cell, which is twice as large as the crystal's primitive cell and folds its bands.", "Excitations within a partly filled d shell can absorb light far below this gap.", "The remaining notes are on the crystal's structure and ground state.", "r²SCAN can choose the wrong magnetic order, or give one to a crystal that really has none."], "structure": {"cell": {"a": 8.518}, "sites": [["Rb", "8c", 0.25, 0.25, 0.25], ["Mn", "4a", 0, 0, 0], ["H", "24e", 0.1931, 0, 0]], "relaxed_in": "r²SCAN", "starting_structure": "a calculated one from the Alexandria database"}, "values": {"band_gap_eV": 4.55, "gap_type": "direct", "least_direct_gap_eV": 4.55}, "ground_state": {"method": "r²SCAN", "program": "dft", "energy_above_hull_meV_per_atom": 0, "band_gap_eV": 3.73, "magnetic_order": "antiferromagnetic"}, "run_times": {"this_property": ["HSE06 single point with band energies (18 atoms, 3×3×3 k-mesh, bands at 6 k-points, spin-polarised): 11 s on 16 vCPUs (AMD EPYC)."]}}